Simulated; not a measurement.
{"formula": "AgZn6Ga", "space_group": "Amm2", "property": "plasma frequency and Fermi velocity", "method": {"name": "r²SCAN", "program": "The DFT code and BoltzTraP2 26.3.1", "known_error": "In our tests on 28 metals, its plasma frequencies missed the measured ones by 13% in the median and were mostly too high, most of all in the magnets Fe and FeSn, at 1.7 and 2.6 times the measured."}, "notes": ["BoltzTraP2 interpolated the bands from 5219 irreducible k-points. The sums over the Fermi surface are at 300 K, without spin–orbit coupling. The plasma frequency is Drude's, unscreened. All electrons are taken to have one mean free path λ, which isn't calculated. Correlations that make electrons heavier are left out."], "values": {"plasma_frequency_eV": 8.42, "rms_fermi_velocity_1e5_m_per_s": 12.4, "resistivity_times_mean_free_path_1e-16_ohm_m2": 8.99, "lowest_plasma_frequency_eV": 8.22, "highest_plasma_frequency_eV": 8.68, "resistivity_times_mean_free_path_along_best_axis_1e-16_ohm_m2": 8.63, "resistivity_times_mean_free_path_along_worst_axis_1e-16_ohm_m2": 9.31}, "structure": {"cell": {"a": 3.908, "b": 7.821, "c": 7.838}, "sites": [["Ag", "2a", 0, 0, 0], ["Zn", "2a", 0, 0, 0.4885], ["Zn", "2b", 0.5, 0, 0.2512], ["Zn", "4d", 0, 0.2487, 0.2462], ["Zn", "4e", 0.5, 0.2462, 0.4956], ["Ga", "2b", 0.5, 0, 0.7402]], "relaxed_in": "r²SCAN", "starting_structure": "a calculated one from the Alexandria database"}, "ground_state": {"method": "r²SCAN", "program": "dft", "energy_above_hull_meV_per_atom": 64, "magnetic_order": "none"}, "notes_on_the_results": {"notes": ["The plasma frequency is 8.68 eV along a, 8.36 along b and 8.22 along c, with a root mean square of 8.42. On their own k-mesh, these sums have 0.26 states per eV and atom at the Fermi level.", "The resistivity times λ is 8.63 × 10⁻¹⁶ Ω m² along a, 9.07 along b and 9.31 along c, with a harmonic mean of 8.99."]}, "run_times": {"this_property": ["r²SCAN single point with band energies (8 atoms, 350 k-points, bands at 111 k-points): 41 s on 4 vCPUs (AMD EPYC).", "r²SCAN single point with band energies, 13 runs (8 atoms, 350 k-points): from 10 s (bands at 320 k-points) to 74 s (bands at 1,043 k-points) on 16 vCPUs, summing to 7.8 min.", "BoltzTraP2, band interpolation and Boltzmann transport, 4 runs (8 atoms, 7 bands): from 13 s (723 irreducible k-points) to 25 s (1,884 irreducible k-points) on 4 vCPUs (AMD EPYC), summing to 68 s.", "BoltzTraP2, band interpolation and Boltzmann transport (8 atoms, 7 bands, 5,219 irreducible k-points): 1.9 min on 32 vCPUs (AMD EPYC).", "Together these used 3.2 vCPU-hours."]}}